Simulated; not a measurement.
{"formula": "SrCaCu4", "space_group": "Immm", "property": "optical response and colour of a metal", "method": {"name": "r²SCAN", "program": "dft", "known_error": "In our tests on 21 metals, its reflectance near 633 nm missed the measured one by 4 percentage points in the median, but by 19 to 28 in copper, TiN and AuAl₂, and in an earlier test by 38 in VN."}, "notes": ["The spectrum is that of independent particles, without local fields or spin–orbit coupling. The free electrons' damping isn't calculated, but taken as 0.1 eV. The transitions between bands are smeared by 0.1 eV, and their lifetimes, which would smooth peaks and dips, are left out.", "A reflectance is a flat surface's at normal incidence, and the colour is that of its mirror reflection in daylight. They and ε are means over polarisations. The film is free-standing and has that mean ε, and the sunlight is AM1.5G. The sphere is far smaller than the wavelength, and a value for a range is a mean over photon energy.", "r²SCAN puts the filled d bands of Cu too high, so any transitions from them begin too low, in a true metal by some tenths of an eV.", "The lowest plasmon is taken as the first energy at which ε₁ rises through zero with an ε₂ under 2, or under 5 if that zero is sharp. The strongest peak of energy loss can lie far higher."], "values": {"unscreened_plasma_energy_of_free_electrons_eV": 5.32, "least_unscreened_plasma_energy_over_polarisations_eV": 4.38, "polarisation_of_plasmon_and_onset": "along a", "lowest_plasmon_eV": 7.29, "interband_onset_eV": null, "reflectance_percent": {"450 nm": 50, "550 nm": 55, "633 nm": 55, "650 nm": 57}, "permittivity_at_633_nm": {"ε1": -5.5, "ε2": 9.3}, "interband_ε2": {"0.5 eV": 61, "0.75 eV": 19, "1 eV": 11, "1.25 eV": 16, "1.5 eV": 14, "2 eV": 8.9, "3 eV": 8.0, "5 eV": 3.2}, "plasmonic_quality_−ε1/ε2_at_633_nm": 0.59, "colour_CIELAB": {"L*": 79, "a*": -2, "b*": 3, "C*": 4}, "sunlight_absorbed_by_an_opaque_piece_percent": 36, "daylight_through_a_10_nm_film_percent": 38, "width_of_hyperbolic_range_eV": 0.0, "absorption_of_a_small_sphere_in_water_um2_per_um3": {"400 to 700 nm": 24, "700 to 1350 nm": 9.0}, "mean_interband_ε2_from_800_to_2500_nm": 19}, "structure": {"cell": {"a": 4.184, "b": 7.267, "c": 8.161}, "sites": [["Sr", "2a", 0, 0, 0], ["Ca", "2c", 0.5, 0.5, 0], ["Cu", "8l", 0, 0.3335, 0.2442]], "relaxed_in": "r²SCAN", "starting_structure": "a calculated one from the Alexandria database"}, "ground_state": {"method": "r²SCAN", "program": "dft", "energy_above_hull_meV_per_atom": 57, "magnetic_order": "none"}, "notes_on_the_results": {"notes": ["The free electrons' plasma energy is 5.32 eV (5.8 along a, 5.7 along b and 4.4 along c). The plasmon is given for light polarised along a, where the crystal conducts best. With the transitions between bands, the lowest plasmon lies at 7.29 eV, where that polarisation's ε₁ rises through zero and ε₂, with the free electrons' part, is 1.1. By axis, the lowest plasmons are: 7.29 eV along a, 7.22 eV along b and 1.59 eV along c.", "Up to 8 eV, the mean ε₂ of the transitions between bands has a local peak of 17 at 1.4 eV. For light polarised along a, the ε₂ of the transitions between bands is already over 1 at 0.3 eV, the lowest energy that is looked at, so no onset is given. A clear window, in which it stays under 1 just above the plasmon, is looked for only where the plasmon lies under 5 eV.", "At 633 nm, by axis, ε is −10 + 10i along a, −10 + 10i along b and 3.6 + 7.2i along c. Depending on the polarisation, it reflects 68% along a, 68% along b and 30% along c, a contrast of 37 points by the unrounded values.", "Between 0.5 and 5 eV, a small sphere of it in water absorbs with its most prominent peak at 1.48 eV, where its cross-section for each volume is 18 μm² per μm³ and ε is −3.0 + 3.6i for the polarisation that absorbs most. By 5 eV that cross-section has risen further, to 177. The sphere's plasmon needs ε₁ near −3.5 and a small ε₂.", "From 2.50 eV to 3.37 eV, ε₁ is negative for one polarisation and positive for another, and that is the widest of several such stretches. But to count as hyperbolic it has to be larger in size than ε₂ in both, and no such range is 0.05 eV wide. Within that stretch it comes nearest at 2.72 eV, where ε is −5.6 + 7.9i along a, −5.5 + 7.8i along b and 1.2 + 8.5i along c."]}, "run_times": {"this_property": ["r²SCAN single point with independent-particle optics (6 atoms, 540 k-points, 270-point k-mesh for the optics, 96 bands, k·p interpolation between the k-points): 68 s on 4 vCPUs (AMD EPYC)."]}}